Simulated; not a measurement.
{"formula": "Fe3V(PO4)6", "space_group": "R3", "property": "Bader charges", "method": {"name": "r²SCAN+U (U = 2.5 eV on Fe and 1 eV on V), with Bader's analysis of the density", "program": "our DFT code", "known_error": "In our tests on over 100 crystals, our DFT code's and VASP's mean charges of an element differed by 0.01 e in the median, and by about 0.3 e at most, in perchlorates, where our DFT code's match a calculation with all the electrons."}, "notes": ["Sites are numbered by element in the order of the structure's list, and are given only where an element's atoms differ by 0.05 e or more.", "A Bader charge is not an oxidation state: in a salt it's usually smaller, and in an alloy it also counts how the atoms share the space.", "Our own script averages the atoms' charges, and gives any maximum of the density on a bond between two like atoms of a non-metal or metalloid to those atoms.", "Electrons between the atoms, as in an electride, count as an atom's unless the density has a maximum there.", "The remaining notes are on the crystal's structure and ground state.", "r²SCAN+U can choose the wrong magnetic order, or give one to a crystal that really has none."], "caution": "The crystal's structure or ground state is in some doubt; see the notes after the results.", "values": {"mean_charges_e": {"Fe": 2.1, "V": 2.51, "P": 3.9, "O": -1.34}, "charges_of_unlike_sites_e": {"O1": -1.32, "O2": -1.31, "O3": -1.31, "O4": -1.41, "O5": -1.31, "O6": -1.37, "O7": -1.36, "O8": -1.34}, "mean_basin_volumes_Å3": {"Fe": 7.2, "V": 6.1, "P": 2.8, "O": 15.9}}, "structure": {"cell": {"a": 8.401, "c": 21.751}, "sites": [["Fe", "3a", 0, 0, 0], ["Fe", "3a", 0, 0, 0.2216], ["Fe", "3a", 0, 0, 0.5075], ["V", "3a", 0, 0, 0.7232], ["P", "9b", 0.0469, 0.6688, 0.7794], ["P", "9b", 0.0568, 0.3849, 0.2794], ["O", "9b", 0.0035, 0.8125, 0.0541], ["O", "9b", -0.0139, 0.814, 0.771], ["O", "9b", 0.0711, 0.2152, 0.5589], ["O", "9b", 0.0974, 0.23, 0.2697], ["O", "9b", 0.1274, 0.4831, 0.6166], ["O", "9b", 0.1875, 0.7357, 0.1225], ["O", "9b", 0.1516, 0.488, 0.339], ["O", "9b", 0.1828, 0.7331, 0.8326]], "relaxed_in": "r²SCAN+U (U = 2.5 eV on Fe and 1 eV on V)", "starting_structure": "a calculated one from the Alexandria database"}, "ground_state": {"method": "r²SCAN+U", "program": "our DFT code", "energy_above_hull_meV_per_atom": 130, "magnetic_order": "ferrimagnetic"}, "notes_on_the_results": {"notes": ["The basins leave out 4% of the cell, where the density is under 0.001 electrons per bohr³.", "The remaining notes are on the crystal's structure and ground state.", "The Fe ions lie on a symmetry axis and, by a rough count from the net moment, may have their d level partly filled. Uniform strains that split it led to no clearly lower state, but no run started from a Jahn–Teller distortion that alternates from ion to ion. So r²SCAN+U could have missed a gap that needs such a distortion, or an order of the orbitals or charges.", "The ground state's Fermi level lies about 0.5 eV below a gap of about 1.4 eV, with 4 holes between them for every 34 atoms.", "The crystal comes out as a metal with its U, which suits insulators: a U favours moments, and an order of charges or orbitals that would open a gap can be missed."]}, "run_times": {"this_property": ["Our DFT code, r²SCAN+U single point with Bader charges (34 atoms, 6×6×6 k-mesh, spin-polarised): 2.6 min on 16 vCPUs (AMD EPYC)."]}}